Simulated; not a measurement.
{"formula": "CaNi4Ge2", "space_group": "P4_2/mnm", "property": "orbital make-up of the electronic states", "method": {"name": "r²SCAN, with Löwdin's projections of the states", "program": "our DFT code", "known_error": "In our tests on 61 crystals, our DFT code and VASP agreed within 0.05 eV on a centre and 1 point on a share nine times in ten, but another choice of orbitals often changes a share by 10 to 60% of itself, and typically moves a centre by 0.1 eV, or by 0.3 for an early metal's d and 0.7 for a metal's p."}, "notes": ["Our DFT code projects the states on free atoms' orbitals, made orthogonal by Löwdin's method, and our own script averages over energy, so counts and shares are approximate.", "A shell's centre is the mean energy of the middle 80% of its filled states, over all its element's atoms, and its marks are the means around their 10% and 90% points. Its count includes its share of the bonds, so a formally empty shell has one too.", "Energies are from the Fermi level, and states are counted down to −12 eV, or −17 for Ge 4s and Ge 4p. A shell may have gaps between its marks, so its centre is a mean and needn't be a level. Weight in a distant band can pull a mark far out, and the centre too.", "Densities of states are of both spins, and are converged to about 5%, except beside narrow peaks and in dips. Those at the Fermi level are averaged over about 0.1 eV, so beside a steep edge they take in its tail.", "The rest of the states lies in shells that aren't named, such as most elements' outer s, or in no orbital, as between the atoms. Most metals' empty p shells aren't projected on, so their neighbours' counts and shares take in part of that weight.", "The empty d shell of Ca is projected on for the shares, and not for the counts.", "The d shell of Ca is wide enough to take in part of the neighbours' states, so its weight at the Fermi level can be too high."], "caution": "The crystal's structure or ground state is in some doubt; see the notes after the results.", "structure": {"cell": {"a": 7.262, "c": 3.702}, "sites": [["Ca", "2a", 0, 0, 0], ["Ni", "8i", 0.1546, 0.5835, 0], ["Ge", "4f", 0.2764, 0.2764, 0]], "relaxed_in": "r²SCAN", "starting_structure": "a calculated one from the Alexandria database"}, "values": {"filled_shells": {"Ni 3d": {"electrons_per_atom": 8.9, "centre_eV": -2.01, "lower_mark_eV": -3.6, "upper_mark_eV": -0.8}, "Ge 4s": {"electrons_per_atom": 1.5, "centre_eV": -9.46, "lower_mark_eV": -10.7, "upper_mark_eV": -4.7}, "Ge 4p": {"electrons_per_atom": 3.3, "centre_eV": -3.73, "lower_mark_eV": -5.8, "upper_mark_eV": -1.2}}, "states_at_the_fermi_level_per_eV_per_atom": 0.61, "mean_states_per_eV_per_atom_in_ranges_from_the_fermi_level": {"−1.5 to 0 eV": 1.24, "−0.3 to 0 eV": 0.49, "0 to 0.3 eV": 0.67, "0 to 1.5 eV": 0.5}, "shares_at_the_fermi_level_percent": {"Ni 3d": 64, "Ge 4p": 22, "Ca 3d": 7, "Ge 4s": 2, "the rest": 7}, "states_at_the_fermi_level_per_eV_per_atom_of_its_element": {"Ca 3d": 0.28, "Ni 3d": 0.67, "Ge 4s": 0.041, "Ge 4p": 0.46}}, "ground_state": {"method": "r²SCAN", "program": "our DFT code", "energy_above_hull_meV_per_atom": 15, "magnetic_order": "none"}, "notes_on_the_results": {"notes": ["Within 1.5 eV of the Fermi level the density of states, per eV and atom and averaged over about 0.1 eV, is highest (2.35) at −1.15 eV. It stays above half of that from −2.68 to −0.88 eV, which reaches beyond those 1.5 eV. Within 1.5 eV of the Fermi level it is lowest (0.21) at the upper end of that range.", "The remaining notes are on the crystal's structure and ground state.", "Learned potentials relaxed some other structures of this formula and put them higher, and DFT didn't calculate them, so one may still be lower."]}, "run_times": {"this_property": ["Our DFT code, r²SCAN single point with density of states, 2 runs (14 atoms, 250 k-points, 1,458-point k-mesh for the density of states): 22 to 26 s each on 16 vCPUs (AMD EPYC).", "Of these, the runs added for the analysis of the shells (methods run: r²SCAN) used 6.9 vCPU-minutes.", "Of these, the runs added for the analysis of the Fermi level (methods run: r²SCAN) used 5.9 vCPU-minutes.", "A calculation may also rest on runs that weren't added for it."]}}